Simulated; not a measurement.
{"material": "amorphous SiO₂/largely crystalline HfO₂ with an oxide layer of 50% Dy and 50% Sr", "family": "dipole layers between amorphous silica and largely crystalline hafnia", "design": {"dopant": "Dy", "codopant": "Sr", "share": 50}, "added_cations_1e14_per_cm2": {"Dy": 3.63, "Sr": 3.63}, "method": "Learned potentials made this structure. NEP89 quenched the two films, and PET-MAD relaxed them, and then, with every mass set to 25 u, melted the middle of the stack at 5000 K, held it at 3200 K for 4.5 ps, cooled it to 1400 K in 9 ps and then to 100 K, and relaxed it. r²SCAN in our DFT code at 500 eV (PAW, Γ point, dipole correction) then relaxed it for up to 12 steps, towards 0.12 eV/Å. Atoms tagged 0 stayed where the potentials put them, and those tagged 2 moved as one body. The undoped stacks' and crystalline oxides' values were calculated beforehand in our DFT code, with the same PAW files. A threshold shift is the vacuum step of a blank, which is the same stack with a layer of HfO₂, less this stack's. The learned potential is poor for open 4f shells, so it melted Y in place of Dy, and only the DFT relaxation tells the two apart. There Dy is trivalent, with its 4f electrons held in the core, so their levels are left out of the gap.", "check_against_measurements": "This method missed its check: for six elements, differences between mean shifts were 0.32 V off, where 0.25 was allowed and predicting no change gives 0.44. That supports a large change's direction, and not its size. The other quantities are unchecked. Measured with Dy alone, in other stacks: about −0.25 V from a 1 nm cap, of which an unknown share reached the interface (Van Elshocht et al., Journal of Vacuum Science and Technology B 27, 209, 2009). Measured with Sr alone, in other stacks: the most negative of five caps of unknown dose (Kirsch et al., Applied Physics Letters, 2008), whose shifts were 0.25 to 0.6 V in size (Sivasubramani et al., VLSI Symposium 2007).", "limits": "There is no silicon channel, gate metal or fixed charge, and the layer was put at the interface by hand. The potentials have no explicit long-range electrostatics. PET-MAD's energies favour large dipoles more than r²SCAN's do, so it probably exaggerates differences between layers. The slab's free faces can set its gap. The melt's height is fixed by an assumed volume for each oxide, which the added thickness mostly repeats.", "note": "This is one small glass. Its step scatters from glass to glass by 0.6 to 1.2 V, depending on the layer, so only the mean of many is a prediction. A state's shares are as our DFT code divides it among the atoms, and another division would give other shares.", "caution": "Some of these results are doubtful; see the notes after them.", "zero_of_the_shifts": "The blank only adds HfO₂ to HfO₂, which should shift nothing, yet its vacuum step lies 0.26 ± 0.05 V from that of the stack with no layer, for an unknown cause. So the zero of these shifts is unsure by about that much, and those from the blank were mostly more negative than the measured ones.", "threshold_shift_of_all_cells_V": {"mean": -0.905, "standard_error": 0.085, "cells": 127, "mean_from_the_stack_with_no_layer": -0.65}, "r2SCAN": {"vacuum_step_hafnia_less_silica_eV": 0.847, "slab_gap_eV": 3.666, "highest_filled_state_shares": {"O": 0.95, "Si": 0.0, "Hf": 0.05, "Sr": 0.0, "Dy": 0.0}, "lowest_empty_state_shares": {"O": 0.71, "Si": 0.2, "Hf": 0.0, "Sr": 0.08, "Dy": 0.01}, "threshold_shift_V": -2.624, "largest_force_left_eV_per_angstrom": 0.072, "dopants": {"Dy": {"effective_coordination_number": 5.04, "oxygen_bond_angstrom": 2.239, "share_of_its_oxygens_on_Si": 0.5, "share_of_its_oxygens_on_Hf": 0.56}, "Sr": {"effective_coordination_number": 5.07, "oxygen_bond_angstrom": 2.489, "share_of_its_oxygens_on_Si": 0.73, "share_of_its_oxygens_on_Hf": 0.36}}, "Si_O_Si_bridges": 42, "oxygens_on_one_Si": 13, "O_O_bonds": 0}, "structure_from_the_learned_potentials": {"cell_angstrom": [10.5, 10.5, 30.0], "elements": "O O Si O Si Si Si O O O O Si O O O O O O O Si O Si O Si O Si Si O O Si O Si O O O O O Si O O Si O Si Si O O Si O O O O Si Si O O O Si O Si O O O O O O O O Si O Si Si O O O O O Hf O O Hf Hf Hf O O Hf O O O O O Hf O O Hf Hf Hf Hf O O O O O Hf O Hf O O O Hf O O O O O O O Hf Hf Hf Hf Hf O Hf Hf O O O O O O Hf O O Hf O O O Hf O O Hf O O O O O O O O Sr Dy O O Dy Sr O O Dy Sr Sr Dy O", "tags": "101011100100100101101010100100100100001110111010000001001110011101100010112121111111211222211212121111211221211222221111112121111111211112211111111111111111111111", "positions_angstrom": [[4.424, 1.818, 12.79], [4.858, 1.587, 7.93], [5.028, 6.952, 9.854], [4.294, 5.002, 7.009], [0.388, 4.286, 12.105], [3.616, 0.847, 11.823], [2.008, 9.37, 12.197], [9.667, 4.363, 6.413], [8.791, 8.791, 8.556], [1.6, 5.285, 11.635], [9.619, 6.216, 8.076], [8.195, 3.984, 7.034], [4.1, 6.056, 10.91], [8.882, 0.385, 5.462], [7.023, 5.058, 6.678], [9.892, 3.949, 10.77], [2.601, 3.229, 6.197], [1.965, 0.65, 11.768], [9.173, 1.091, 12.555], [2.325, 1.642, 6.298], [0.34, 9.423, 11.712], [7.65, 1.052, 6.308], [2.265, 7.865, 11.552], [9.894, 7.629, 8.813], [3.777, 1.5, 10.307], [5.708, 5.776, 7.266], [1.197, 8.036, 6.537], [10.44, 7.302, 13.097], [0.794, 8.129, 8.134], [0.125, 5.529, 6.983], [5.959, 8.023, 10.61], [8.999, 10.402, 8.562], [2.305, 1.253, 7.901], [1.844, 9.637, 13.785], [0.942, 1.291, 5.555], [7.701, 0.554, 7.86], [5.988, 5.991, 8.853], [3.509, 1.893, 8.808], [3.786, 9.756, 12.001], [8.32, 8.348, 11.906], [2.786, 6.402, 11.958], [0.524, 9.231, 5.684], [6.735, 8.793, 11.894], [3.444, 1.28, 16.974], [7.364, 4.89, 11.088], [8.339, 3.732, 8.631], [10.272, 6.193, 14.268], [3.242, 3.494, 8.817], [4.696, 9.592, 7.374], [5.389, 7.23, 6.604], [7.774, 2.646, 6.255], [4.857, 0.524, 6.672], [4.173, 8.086, 7.281], [7.63, 2.388, 10.794], [3.883, 7.493, 8.775], [3.593, 0.827, 5.689], [8.276, 3.862, 10.318], [3.905, 10.227, 17.233], [9.899, 8.096, 11.795], [1.544, 5.079, 7.643], [6.196, 0.616, 5.774], [1.003, 2.867, 12.483], [3.254, 6.308, 13.462], [10.077, 7.304, 10.372], [0.556, 6.672, 5.916], [9.162, 0.487, 10.039], [0.832, 5.978, 15.44], [10.387, 0.167, 6.042], [2.803, 8.039, 6.421], [2.924, 4.26, 7.412], [8.158, 0.931, 11.352], [10.269, 0.291, 7.652], [5.049, 2.689, 21.214], [8.443, 0.944, 21.778], [6.061, 4.47, 22.714], [4.877, 2.126, 17.277], [1.786, 6.216, 23.691], [3.223, 4.185, 19.76], [1.64, 9.65, 18.034], [1.338, 6.362, 20.006], [6.323, 6.578, 18.021], [3.285, 8.138, 17.771], [10.112, 2.528, 18.813], [4.941, 6.197, 21.302], [9.471, 0.967, 23.469], [7.802, 2.675, 20.087], [0.501, 0.975, 20.518], [6.059, 0.969, 22.722], [8.257, 2.717, 23.816], [3.116, 7.968, 23.653], [6.949, 6.222, 22.096], [4.112, 6.101, 17.672], [10.345, 1.16, 15.76], [1.786, 9.713, 23.695], [4.042, 7.964, 21.787], [6.95, 2.718, 22.097], [1.697, 2.528, 19.784], [8.255, 6.212, 23.812], [5.279, 8.256, 18.302], [9.84, 6.238, 19.33], [8.417, 7.954, 21.784], [9.906, 9.673, 19.115], [9.473, 4.468, 23.456], [0.404, 8.02, 20.631], [4.276, 4.098, 18.031], [3.112, 0.965, 23.642], [0.035, 2.709, 22.753], [3.426, 7.779, 15.825], [6.95, 9.719, 22.1], [8.504, 4.588, 21.644], [2.5, 6.164, 21.786], [8.255, 9.713, 23.822], [0.034, 6.215, 22.756], [0.033, 9.713, 22.764], [6.059, 7.969, 22.723], [0.746, 4.462, 24.529], [4.04, 4.433, 21.779], [4.018, 0.969, 21.807], [8.796, 7.977, 19.778], [9.216, 4.249, 19.591], [10.343, 10.134, 17.148], [6.114, 4.579, 18.399], [9.472, 7.968, 23.465], [10.05, 6.546, 17.062], [3.114, 4.469, 23.641], [2.556, 9.677, 21.871], [3.048, 0.868, 20.011], [5.023, 9.729, 21.186], [2.932, 8.008, 19.914], [8.923, 6.354, 15.154], [4.124, 5.981, 15.285], [7.578, 9.771, 20.126], [0.746, 0.968, 24.538], [9.018, 0.981, 19.786], [6.067, 6.238, 15.879], [7.214, 6.587, 20.038], [0.659, 4.341, 20.236], [1.785, 2.714, 23.689], [0.745, 7.962, 24.536], [2.389, 2.199, 17.856], [1.443, 9.704, 20.068], [10.157, 8.468, 16.34], [8.431, 0.744, 17.751], [2.535, 2.72, 21.806], [8.19, 7.463, 17.823], [3.239, 1.36, 15.36], [9.148, 4.629, 17.518], [5.272, 4.594, 13.777], [6.055, 8.549, 13.281], [4.218, 9.552, 14.543], [7.267, 5.168, 14.402], [6.905, 10.411, 11.43], [1.454, 6.797, 18.031], [4.984, 2.741, 14.914], [5.228, 3.857, 11.471], [3.752, 4.17, 16.012], [9.959, 4.838, 13.328], [0.562, 0.982, 13.694], [0.644, 1.843, 10.242], [5.81, 0.073, 18.668], [8.847, 2.594, 16.655], [7.244, 3.178, 15.257]]}, "structure_after_r2SCAN": {"cell_angstrom": [10.5, 10.5, 30.0], "elements": "O O Si O Si Si Si O O O O Si O O O O O O O Si O Si O Si O Si Si O O Si O Si O O O O O Si O O Si O Si Si O O Si O O O O Si Si O O O Si O Si O O O O O O O O Si O Si Si O O O O O Hf O O Hf Hf Hf O O Hf O O O O O Hf O O Hf Hf Hf Hf O O O O O Hf O Hf O O O Hf O O O O O O O Hf Hf Hf Hf Hf O Hf Hf O O O O O O Hf O O Hf O O O Hf O O Hf O O O O O O O O Sr Dy O O Dy Sr O O Dy Sr Sr Dy O", "tags": "101011100100100101101010100100100100001110111010000001001110011101100010112121111111211222211212121111211221211222221111112121111111211112211111111111111111111111", "positions_angstrom": [[4.521, 1.662, 12.711], [4.858, 1.587, 7.93], [5.052, 6.969, 9.841], [4.294, 5.002, 7.009], [0.48, 4.237, 11.917], [3.7, 0.716, 11.748], [2.005, 9.297, 12.087], [9.667, 4.363, 6.413], [8.791, 8.791, 8.556], [1.61, 5.247, 11.298], [9.619, 6.216, 8.076], [8.195, 3.984, 7.034], [4.151, 6.032, 10.854], [8.882, 0.385, 5.462], [7.023, 5.058, 6.678], [9.942, 3.819, 10.651], [2.601, 3.229, 6.197], [2.056, 0.574, 11.751], [9.362, 1.144, 12.468], [2.325, 1.642, 6.298], [0.384, 9.384, 11.512], [7.65, 1.052, 6.308], [2.27, 7.824, 11.375], [9.894, 7.629, 8.813], [3.821, 1.461, 10.276], [5.708, 5.776, 7.266], [1.197, 8.036, 6.537], [10.449, 7.308, 13.024], [0.794, 8.129, 8.134], [0.125, 5.529, 6.983], [5.995, 8.058, 10.551], [8.999, 10.402, 8.562], [2.305, 1.253, 7.901], [1.839, 9.525, 13.673], [0.942, 1.291, 5.555], [7.701, 0.554, 7.86], [5.988, 5.991, 8.853], [3.509, 1.893, 8.808], [3.837, 9.628, 11.887], [8.346, 8.386, 11.833], [2.745, 6.344, 11.763], [0.524, 9.231, 5.684], [6.763, 8.793, 11.87], [3.126, 1.161, 16.691], [7.406, 4.846, 11.104], [8.339, 3.732, 8.631], [10.197, 6.103, 14.08], [3.242, 3.494, 8.817], [4.696, 9.592, 7.374], [5.389, 7.23, 6.604], [7.774, 2.646, 6.255], [4.857, 0.524, 6.672], [4.173, 8.086, 7.281], [7.63, 2.36, 10.794], [3.883, 7.493, 8.775], [3.593, 0.827, 5.689], [8.309, 3.817, 10.315], [3.577, 10.106, 16.898], [9.912, 8.093, 11.728], [1.544, 5.079, 7.643], [6.196, 0.616, 5.774], [1.186, 2.88, 12.366], [3.06, 6.189, 13.29], [10.051, 7.233, 10.346], [0.556, 6.672, 5.916], [9.113, 0.446, 10.037], [0.675, 5.812, 15.3], [10.387, 0.167, 6.042], [2.803, 8.039, 6.421], [2.924, 4.26, 7.412], [8.214, 0.936, 11.399], [10.269, 0.291, 7.652], [4.707, 2.496, 20.909], [8.092, 0.751, 21.483], [5.712, 4.276, 22.422], [4.584, 1.957, 16.968], [1.437, 6.022, 23.399], [2.86, 4.05, 19.493], [1.336, 9.456, 17.768], [1.018, 6.162, 19.758], [6.015, 6.412, 17.802], [2.952, 7.959, 17.511], [9.776, 2.357, 18.529], [4.608, 6.007, 20.994], [9.122, 0.773, 23.177], [7.459, 2.482, 19.79], [0.168, 0.8, 20.236], [5.71, 0.775, 22.429], [7.908, 2.523, 23.524], [2.766, 7.774, 23.36], [6.6, 6.028, 21.804], [3.798, 5.926, 17.395], [10.197, 1.001, 15.603], [1.437, 9.519, 23.402], [3.706, 7.772, 21.511], [6.6, 2.524, 21.804], [1.358, 2.362, 19.524], [7.906, 6.017, 23.519], [4.957, 8.101, 18.011], [9.531, 6.054, 19.054], [8.063, 7.761, 21.492], [9.598, 9.49, 18.855], [9.124, 4.274, 23.164], [0.077, 7.83, 20.367], [3.93, 3.932, 17.778], [2.762, 0.771, 23.35], [-0.315, 2.515, 22.461], [3.212, 7.637, 15.579], [6.6, 9.525, 21.807], [8.15, 4.398, 21.348], [2.176, 5.976, 21.511], [7.906, 9.519, 23.53], [-0.316, 6.021, 22.463], [-0.316, 9.519, 22.472], [5.71, 7.775, 22.431], [0.397, 4.268, 24.237], [3.702, 4.248, 21.504], [3.675, 0.778, 21.528], [8.492, 7.802, 19.509], [8.871, 4.077, 19.313], [10.034, 9.915, 16.898], [5.767, 4.394, 18.125], [9.122, 7.774, 23.173], [9.779, 6.354, 16.835], [2.764, 4.275, 23.349], [2.231, 9.493, 21.589], [2.716, 0.681, 19.713], [4.687, 9.54, 20.886], [2.614, 7.822, 19.644], [8.781, 6.208, 14.86], [3.897, 5.823, 15.098], [7.251, 9.581, 19.83], [0.397, 0.774, 24.246], [8.688, 0.801, 19.505], [5.845, 6.092, 15.666], [6.904, 6.378, 19.748], [0.301, 4.151, 19.986], [1.436, 2.52, 23.397], [0.396, 7.768, 24.244], [2.115, 2.099, 17.589], [1.121, 9.521, 19.808], [9.887, 8.26, 16.08], [8.133, 0.551, 17.447], [2.198, 2.526, 21.514], [7.885, 7.288, 17.559], [2.844, 1.308, 15.075], [8.831, 4.455, 17.229], [5.078, 4.48, 13.58], [6.073, 8.449, 13.23], [4.203, 9.375, 14.454], [7.071, 5.066, 14.218], [6.935, 10.438, 11.53], [1.165, 6.615, 17.797], [4.845, 2.632, 14.728], [5.234, 3.768, 11.329], [3.492, 3.998, 15.745], [10.016, 4.811, 13.069], [0.899, 1.068, 13.808], [0.618, 1.643, 10.328], [5.446, -0.082, 18.447], [8.637, 2.395, 16.398], [7.044, 3.05, 15.01]]}, "notes_on_the_results": {"known_limit": "Where our DFT code holds a lanthanide's 4f shell in the core, it uses pslibrary's PAW files with an added f projector. That projector was set by agreement with VASP, so a repeat in VASP isn't wholly independent. "}, "run_times": ["melt and quench of 2 cells with the learned potential PET-MAD, 64 runs (162 atoms): 2,756 to 5,917 s each on 4 vCPUs (AMD EPYC, Intel Xeon).", "r²SCAN relaxation in our DFT code, 128 runs (162 atoms): 117 to 657 s each on 16 vCPUs (AMD EPYC, Intel Xeon).", "HSE06 single point in our DFT code, 3 runs (162 atoms): 577 to 1,061 s each on 16 vCPUs (AMD EPYC, Intel Xeon)."]}